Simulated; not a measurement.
{"formula": "Y3AgO6", "space_group": "P-1", "property": "large polarons", "method": {"name": "r²SCAN, by Fröhlich's model and Feynman's solution of it, from the band masses, the Born charges and the vibrations at Γ", "program": "dft", "known_error": "In our tests on six simple semiconductors and halides, the electrons' coupling lay within 20% of the value that follows from measurements in five (listed by Devreese, arXiv:cond-mat/0004497) and was half of it in CuCl (whose measured phonon we took from memory), and holes, edges of d or f bands and compounds of Pb, Bi or Po weren't tested."}, "notes": ["Masses are in electron masses, at the polar phonons' energy from each band edge, and α is the Fröhlich coupling. The model leaves out short-range forces, which can trap a carrier whatever its α.", "Here k is in the reciprocal vectors of the cell that is given.", "The remaining notes are on the crystal's structure and ground state.", "In our tests on oxides and fluorides of Cu or Ag that is beyond divalent, the gap in r²SCAN was typically 45 to 65% narrower than HSE06's, which may itself be too wide."], "caution": "Some of these results are doubtful; see the notes after them.", "structure": {"cell": {"a": 3.565, "b": 5.534, "c": 7.016, "alpha": 90.11, "beta": 102.85, "gamma": 91.29}, "sites": [["Ag", "1a", 0, 0, 0], ["Y", "1b", 0, 0, 0.5], ["Y", "2i", 0.3862, 0.4685, 0.2351], ["O", "2i", 0.1296, 0.8002, 0.7879], ["O", "2i", 0.1662, 0.3134, 0.8935], ["O", "2i", 0.4773, 0.7436, 0.4714]], "relaxed_in": "r²SCAN", "starting_structure": "a guess, made by putting other elements into another crystal's structure, and relaxing or resizing it with learned potentials"}, "values": {"electron_frohlich_coupling": 2.9, "electron_polaron_binding_meV": 178, "electron_polaron_mass_m_e": 3.4, "hole_frohlich_coupling": null, "hole_polaron_binding_meV": null, "hole_polaron_mass_m_e": null, "mean_longitudinal_polar_phonon_meV": 59}, "ground_state": {"method": "r²SCAN", "program": "dft", "energy_above_hull_meV_per_atom": 0, "magnetic_order": "none"}, "notes_on_the_results": {"notes": ["ε∞ is 5.18 and ε₀ is 15.5, and 1/ε∞ − 1/ε₀, as a mean over directions, is 0.130. The longitudinal polar modes that screen most lie between 33 and 80 meV.", "Electrons, at the zone-boundary point k = (0, 0.5, 0): the conductivity mass is 1.7, and α uses ⟨√m⟩² = 1.9. Summed over the polar modes, α is 2.90, and with a mean phonon of 59 meV the length √(ħ/2mω) is 5.8 Å. The polaron is bound by 178 meV, and its mass is 3.4. With the band's anisotropy, the coupling is taken to add to the polaron's mass as α = 3.28 would in a round band. By direction and band, the masses run from about 0.90 to 5.2 or more, so one mass stands for them only roughly. So heavy a carrier, with so short a length, may really be a small polaron, which this model doesn't describe.", "Holes, at a point near k = (0.18, 0.02, 0.35): the conductivity mass is 1.8, and α uses ⟨√m⟩² = 2.8. Summed over the polar modes, α is 3.50, and with a mean phonon of 59 meV the length √(ħ/2mω) is 4.8 Å. The polaron is bound by 216 meV, and its mass is 7.9. With the band's anisotropy, the coupling is taken to add to the polaron's mass as α = 5.20 would in a round band. By direction and band, the masses run from about 0.69 to 12 or more, so one mass stands for them only roughly. So heavy a carrier, with so short a length, may really be a small polaron, which this model doesn't describe. None of these numbers for the holes counts as a value, since in r²SCAN another valley at a point near k = (0.03, 0, −0.03), or a flat stretch of the band, lies within 0.05 eV of their edge, and the model leaves that out.", "With so narrow a calculated gap, ε∞ and a light band's mass can be far off, and the polarons' values with them."]}, "run_times": {"this_property": ["r²SCAN DFPT Γ-point phonons, permittivity and Born charges with their ground state (10 atoms, 108 k-points, further k-points of its own for the field's response): 37 s on 16 vCPUs (AMD EPYC).", "r²SCAN single point with band energies, 2 runs (10 atoms, 72 k-points): 7 s (bands at 189 k-points) and 10 s (bands at 393 k-points) on 16 vCPUs (AMD EPYC).", "r²SCAN single point with band energies, 4 runs (10 atoms, 72 k-points): from 9 s (bands at 1 k-point) to 12 s (bands at 37 k-points) on 4 vCPUs (AMD EPYC), summing to 43 s.", "Together these used 17 vCPU-minutes."]}}